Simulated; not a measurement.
{"formula": "Mg2UO2(PO4)2", "space_group": "C2/m", "property": "band gap", "method": {"name": "HSE06, without phonons or spin–orbit coupling, but for the values that name the coupling", "program": "dft", "known_error": "In our three tests on gaps that end in an empty f level, HSE06 without spin–orbit coupling lay 0 to 1.1 eV above the measured optical gap."}, "notes": ["HSE06's band edges were sought on its k-mesh, at points where the ground state's bands lie at or near their edges, and where its own levels pointed to a narrower gap. So a place that symmetry doesn't fix is usually taken from those bands, and is only rough.", "The change that spin–orbit coupling makes to the gap is from HSE06 made self-consistent with it.", "Coordinates of k are in the reciprocal axes of the conventional cell."], "structure": {"cell": {"a": 13.895, "b": 5.666, "c": 5.153, "beta": 110.18}, "sites": [["Mg", "4e", 0.25, 0.25, 0], ["U", "2a", 0, 0, 0], ["P", "4i", 0.3666, 0, 0.6125], ["O", "4i", 0.1237, 0, 0.9267], ["O", "4i", 0.2901, 0, 0.7679], ["O", "4i", 0.3123, 0, 0.2996], ["O", "8j", 0.0648, 0.2792, 0.3047]], "relaxed_in": "r²SCAN", "starting_structure": "a guess, made by putting other elements into another crystal's structure, and relaxing or resizing it with learned potentials"}, "values": {"band_gap_eV": 3.84, "gap_type": "indirect", "valence_top_at": "near k = (1, 0.2, 0)", "conduction_bottom_at": "zone-boundary point k = (1, 0, −0.5)", "least_direct_gap_eV": 3.88, "least_direct_gap_at": "near k = (1, 0.2, 0)", "band_gap_with_spin_orbit_eV": 3.68, "gap_type_with_spin_orbit": "indirect, but nearly direct", "least_direct_gap_with_spin_orbit_eV": 3.69}, "ground_state": {"method": "r²SCAN", "program": "dft", "energy_above_hull_meV_per_atom": 0, "band_gap_eV": 2.17, "band_gap_with_spin_orbit_eV": 2.02, "magnetic_order": "none"}, "run_times": {"this_property": ["HSE06 single point with band energies, 2 runs (15 atoms): 25 s (30 k-points, bands at 2 k-points) and 44 s (48 k-points, bands at 4 k-points) on 16 vCPUs (AMD EPYC).", "HSE06+SOC single point with band energies (15 atoms, 30 k-points, bands at 2 k-points): 2.3 min on 16 vCPUs (AMD EPYC).", "Together these used 55 vCPU-minutes."]}}